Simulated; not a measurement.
{"formula": "La4Ga", "space_group": "P-42_1c", "property": "Bader charges", "method": {"name": "r²SCAN, with Bader's analysis of the density", "program": "our DFT code", "known_error": "In our tests on over 100 crystals, our DFT code's and VASP's mean charges of an element differed by 0.01 e in the median, and by about 0.3 e at most, in perchlorates, where our DFT code's match a calculation with all the electrons."}, "notes": ["A Bader charge is not an oxidation state: in a salt it's usually smaller, and in an alloy it also counts how the atoms share the space.", "Our own script averages the atoms' charges, and gives any maximum of the density on a bond between two like atoms of a non-metal or metalloid to those atoms.", "Electrons between the atoms, as in an electride, count as an atom's unless the density has a maximum there."], "caution": "The crystal's structure or ground state is in some doubt; see the notes after the results.", "values": {"mean_charges_e": {"La": 0.43, "Ga": -1.72}, "mean_basin_volumes_Å3": {"La": 33.6, "Ga": 33.4}}, "structure": {"cell": {"a": 6.728, "c": 7.424}, "sites": [["La", "8e", 0.1276, 0.2689, 0.3468], ["Ga", "2a", 0, 0, 0]], "relaxed_in": "r²SCAN", "starting_structure": "a calculated one from the Alexandria database"}, "ground_state": {"method": "r²SCAN", "program": "our DFT code", "energy_above_hull_meV_per_atom": 59, "magnetic_order": "antiferromagnetic"}, "notes_on_the_results": {"notes": ["The remaining notes are on the crystal's structure and ground state.", "Only some starts reach its moments, and DFT often gives such a metal moments that the real one lacks, so this one's may not be real."]}, "run_times": {"this_property": ["Our DFT code, r²SCAN single point with Bader charges, 2 runs (10 atoms, 256 k-points, spin-polarised): 1.7 to 5.3 min each on 16 vCPUs (AMD EPYC)."]}}